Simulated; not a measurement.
{"formula": "Mg4NiCu2", "space_group": "R-3m", "property": "orbital make-up of the electronic states", "method": {"name": "r²SCAN, with Löwdin's projections of the states", "program": "our DFT code", "known_error": "In our tests on 61 crystals, our DFT code and VASP agreed within 0.05 eV on a centre and 1 point on a share nine times in ten, but another choice of orbitals often changes a share by 10 to 60% of itself, and typically moves a centre by 0.1 eV, or by 0.3 for an early metal's d and 0.7 for a metal's p."}, "notes": ["Our DFT code projects the states on free atoms' orbitals, made orthogonal by Löwdin's method, and our own script averages over energy, so counts and shares are approximate.", "A shell's centre is the mean energy of the middle 80% of its filled states, over all its element's atoms, and its marks are the means around their 10% and 90% points. Its count includes its share of the bonds, so a formally empty shell has one too.", "Energies are from the Fermi level, and states are counted down to −12 eV. A shell may have gaps between its marks, so its centre is a mean and needn't be a level. Weight in a distant band can pull a mark far out, and the centre too.", "Densities of states are of both spins, and are converged to about 5%, except beside narrow peaks and in dips. Those at the Fermi level are averaged over about 0.1 eV, so beside a steep edge they take in its tail."], "caution": "Some of these results are doubtful; see the notes after them.", "values": {"filled_shells": {"Ni 3d": {"electrons_per_atom": 9.1, "centre_eV": -1.45, "lower_mark_eV": -2.5, "upper_mark_eV": -0.9}, "Cu 3d": {"electrons_per_atom": 9.9, "centre_eV": -3.19, "lower_mark_eV": -3.6, "upper_mark_eV": -2.6}}, "states_at_the_fermi_level_per_eV_per_atom": 0.4, "mean_states_per_eV_per_atom_in_ranges_from_the_fermi_level": {"−1.5 to 0 eV": 0.83, "−0.3 to 0 eV": 0.41, "0 to 0.3 eV": 0.34, "0 to 1.5 eV": 0.3}, "shares_at_the_fermi_level_percent": {"Ni 3d": 15, "Cu 3d": 3, "the rest": 82}, "states_at_the_fermi_level_per_eV_per_atom_of_its_element": {"Ni 3d": 0.41, "Cu 3d": 0.047}}, "structure": {"cell": {"a": 4.356, "c": 21.176}, "sites": [["Mg", "6c", 0, 0, 0.1266], ["Mg", "6c", 0, 0, 0.3779], ["Ni", "3a", 0, 0, 0], ["Cu", "6c", 0, 0, 0.2567]], "relaxed_in": "r²SCAN", "starting_structure": "a calculated one from the Alexandria database"}, "ground_state": {"method": "r²SCAN", "program": "our DFT code", "energy_above_hull_meV_per_atom": 83, "magnetic_order": "none"}, "notes_on_the_results": {"notes": ["Within 1.5 eV of the Fermi level the density of states, per eV and atom and averaged over about 0.1 eV, is highest (2.26) at −1.35 eV. It stays above half of that from −1.73 to −1.18 eV, which reaches beyond those 1.5 eV. Within 1.5 eV of the Fermi level it is lowest (0.25) at +0.65 eV.", "The rest of the states lies in shells that aren't named, such as most elements' outer s, or in no orbital, as between the atoms. At the Fermi level it is so large that the named shells are a poor description. Most metals' empty p shells aren't projected on, so their neighbours' counts and shares take in part of that weight."]}, "run_times": {"this_property": ["Our DFT code, r²SCAN single point with density of states (7 atoms, 10×10×10 k-mesh, 18×18×18 k-mesh for the density of states): 16 s on 16 vCPUs (AMD EPYC)."]}}